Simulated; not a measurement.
{"formula": "Au12In3Ga", "space_group": "P4/mmm", "property": "electric field gradients and quadrupole couplings", "method": {"name": "r²SCAN", "program": "dft", "known_error": "These runs use's own PAW data, which differ from the ground state's."}, "notes": ["The gradients are for atoms at rest. Vzz is the tensor's principal value of largest size. A coupling is the size of eQVzz/h, for the isotope's tabulated quadrupole moment Q (Stone, IAEA, INDC(NDS)-0833, 2021). A site's number counts its element's sites in the structure's order.", "Spin–orbit coupling is left out, which can move the gradients at and beside Au and In. In our tests it moved some heavy elements' by next to nothing, and Bi's in Bi₂Se₃ by over half."], "caution": "Some of these results are doubtful; see the notes after them.", "values": {"sites": {"Au1": {"Vzz_1e21_V_per_m2": -8.26, "asymmetry": 0.0, "Vzz_axis": "along c", "isotope": "197Au", "quadrupole_coupling_size_MHz": 109, "highest_NQR_line_MHz": 54.6}, "Au2": {"Vzz_1e21_V_per_m2": -8.32, "asymmetry": 0.0, "Vzz_axis": "along c", "isotope": "197Au", "quadrupole_coupling_size_MHz": 110, "highest_NQR_line_MHz": 55.0}, "Au3": {"Vzz_1e21_V_per_m2": -7.59, "asymmetry": 0.0, "Vzz_axis": "along c", "isotope": "197Au", "quadrupole_coupling_size_MHz": 100, "highest_NQR_line_MHz": 50.2}, "Au4": {"Vzz_1e21_V_per_m2": -7.87, "asymmetry": 0.03, "Vzz_axis": "at right angles to c", "isotope": "197Au", "quadrupole_coupling_size_MHz": 104, "highest_NQR_line_MHz": 52.0}, "Au5": {"Vzz_1e21_V_per_m2": -9.5, "asymmetry": 0.02, "Vzz_axis": "at right angles to c", "isotope": "197Au", "quadrupole_coupling_size_MHz": 126, "highest_NQR_line_MHz": 62.8}, "In1": {"Vzz_1e21_V_per_m2": null}, "In2": {"Vzz_1e21_V_per_m2": null}, "Ga": {"Vzz_1e21_V_per_m2": null}}}, "structure": {"cell": {"a": 4.182, "c": 16.546}, "sites": [["Au", "1a", 0, 0, 0], ["Au", "1b", 0, 0, 0.5], ["Au", "2g", 0, 0, 0.2543], ["Au", "4i", 0, 0.5, 0.1271], ["Au", "4i", 0, 0.5, 0.381], ["In", "1c", 0.5, 0.5, 0], ["In", "2h", 0.5, 0.5, 0.2538], ["Ga", "1d", 0.5, 0.5, 0.5]], "relaxed_in": "r²SCAN", "starting_structure": "a calculated one from the Alexandria database"}, "ground_state": {"method": "r²SCAN", "program": "dft", "energy_above_hull_meV_per_atom": 46, "magnetic_order": "none"}, "notes_on_the_results": {"notes": ["In 10²¹ V/m², Vzz comes out as −0.06 (asymmetry 0.00) at In1, +0.26 (asymmetry 0.00) at In2 and under 0.005 in size at Ga. That isn't given as a value, since it changes much with the k-points.", "At Au4, a coarser mesh of k-points changes the gradient by 6%.", "At Au5, a coarser mesh of k-points changes the gradient by 9%.", "By Löwdin's projections in the DFT code, Au1's d orbitals hold 9.73 electrons, and dxy + dx²−y² − (dxz + dyz)/2 − dz² is −0.04, with z along the axis of Vzz; Au2's d orbitals hold 9.71 electrons, and dxy + dx²−y² − (dxz + dyz)/2 − dz² is −0.02, with z along the axis of Vzz; Au5's d orbitals hold 9.71 electrons, and dxy + dx²−y² − (dxz + dyz)/2 − dz² is −0.04, with z along the axis of Vzz. These counts move charge from anions to cations, so they compare only between sites with like neighbours, and to about 0.03 electron. A positive imbalance makes Vzz more positive, but uneven p orbitals, which aren't counted, often outweigh it.", "The gradient at Au1, Au2, Au3, Au4 and Au5 is less sure than the known error says. Those of linear gold(I) were 11 to 38% too small, and those of square-planar gold(III) up to 1.9 mm/s off, most of all where the measured one is near zero."]}, "run_times": {"this_property": ["r²SCAN single point with electric field gradients (16 atoms, 676 k-points): 3.2 min on 4 vCPUs (Intel Xeon).", "r²SCAN single point with electric field gradients on a coarser k-mesh as a check (16 atoms, 288 k-points): 55 s on 4 vCPUs (Intel Xeon).", "r²SCAN single point (16 atoms, 726 k-points): 41 s on 16 vCPUs (Intel Xeon).", "Together these used 27 vCPU-minutes."]}}